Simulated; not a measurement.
{"formula": "RuAsP", "space_group": "Pmn2_1", "property": "Pockels effect", "method": {"name": "r²SCAN perturbation theory for χ⁽²⁾, the Raman tensors, the Born charges and the vibrations at Γ, in a clamped cell at 0 K and at low optical frequency", "program": "The DFT code, with our own scripts for combining those by Veithen, Gonze and Ghosez's formula", "known_error": "In our tests on three crystals whose gaps in r²SCAN are under 1.5 eV, CdSe's r was 0.9 times the measured one, GaAs's 1.4 times, and CuCl's had the wrong sign."}, "notes": ["r is in Voigt's notation, with x, y and z along a, b and c. Symmetry gives the entries that aren't listed, and all change sign in the inverted crystal.", "Each largest value is over all polarisations of the light and directions of the field. The field's sense, which isn't given, is the one that makes r positive, and its parts' signs follow that.", "A field E changes the refractive index n by −n³rE/2.", "A direction in square brackets is a lattice vector's."], "caution": "The crystal's structure or ground state is in some doubt; see the notes after the results.", "values": {"largest_r_pm_per_V": 2.31, "largest_n3r_pm_per_V": 191, "largest_n3r_over_the_permittivity_along_the_field_pm_per_V": 6.73, "of_the_largest_r": {"light_polarised": "along [101]", "field": "at θ = 17° from z and φ = 0° from x", "electrons_part_pm_per_V": 1.46, "ions_part_pm_per_V": 0.85, "clamped_permittivity_along_the_field": 28.9, "vibrations_that_give_most": [{"frequency_cm-1": 259, "part_pm_per_V": 0.78, "kinetic_energy": "66% on As and 34% on Ru"}, {"frequency_cm-1": 276, "part_pm_per_V": 0.19, "kinetic_energy": "75% on P and 25% on Ru"}, {"frequency_cm-1": 227, "part_pm_per_V": 0.18, "kinetic_energy": "73% on Ru and 25% on As"}]}, "of_the_largest_n3r": {"light_polarised": "along c", "field": "along c", "refractive_index": 4.366, "r_pm_per_V": 2.3, "electrons_part_pm_per_V": 1.7, "ions_part_pm_per_V": 0.6, "vibrations_that_give_most": [{"frequency_cm-1": 259, "part_pm_per_V": 0.74, "kinetic_energy": "66% on As and 34% on Ru"}, {"frequency_cm-1": 393, "part_pm_per_V": -0.26, "kinetic_energy": "88% on P"}]}, "r_pm_per_V": {"r33": 2.3, "r13": 1.92, "r23": 0.94, "r51": 0.77, "r42": 0.27}, "electrons_parts_pm_per_V": {"r33": 1.7, "r13": 0.5, "r23": 0.21, "r51": 0.43, "r42": 0.23}, "ions_parts_pm_per_V": {"r33": 0.6, "r13": 1.41, "r23": 0.74, "r51": 0.34, "r42": 0.03}, "refractive_indices_for_light_polarised": {"along a": 4.022, "along b": 4.606, "along c": 4.366}}, "structure": {"cell": {"a": 2.946, "b": 6.063, "c": 5.273}, "sites": [["Ru", "2a", 0, 0.236, 0], ["As", "2a", 0, 0.6229, 0.1542], ["P", "2a", 0, 0.8838, 0.8204]], "relaxed_in": "r²SCAN", "starting_structure": "a calculated one from the Open Quantum Materials Database"}, "ground_state": {"method": "r²SCAN", "program": "dft", "energy_above_hull_meV_per_atom": 6, "magnetic_order": "none"}, "notes_on_the_results": {"notes": ["The electrons' response keeps r²SCAN's own gap, which is about 0.5 eV on its k-mesh, though a mesh can miss the band edges. The cell is clamped, as above its acoustic resonances, so the part that a piezoelectric strain adds is left out.", "The ratio of n³r to the clamped permittivity along the field is largest for about the same light and field as n³r. That permittivity is 28.4.", "The remaining notes are on the crystal's structure and ground state.", "In r²SCAN, a gap as narrow as this crystal's is often half the real one, or less."]}, "run_times": {"this_property": ["r²SCAN DFPT Raman tensors and χ⁽²⁾ with their ground state (6 atoms, 160 k-points, 504-point k-mesh for the density and further k-points of its own for the field's response): 4.9 min on 16 vCPUs (Intel Xeon).", "r²SCAN DFPT Γ-point phonons, permittivity and Born charges with their ground state (6 atoms, 240 k-points, further k-points of its own for the field's response): 24 s on 16 vCPUs (AMD EPYC).", "Together these used 84 vCPU-minutes."]}}